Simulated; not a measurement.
{"formula": "CaAs", "space_group": "P-62m", "property": "a calculation that gave no result", "of": {"calculation": "the study of a defect in DD-RSH-CAM", "settings": {"put": "vacancy", "on": "As"}}, "method": {"name": "the study of a defect in DD-RSH-CAM, for the crystal as relaxed in r²SCAN+rVV10", "program": "dft"}, "caution": "The crystal's structure or ground state is in some doubt; see the notes after the results.", "structure": {"cell": {"a": 7.831, "c": 5.884}, "sites": [["Ca", "3f", 0.3156, 0, 0], ["Ca", "3g", 0.6496, 0, 0.5], ["As", "2e", 0, 0, 0.2879], ["As", "4h", "1/3", "2/3", 0.2171]], "relaxed_in": "r²SCAN+rVV10", "starting_structure": "a measured one from the Crystallography Open Database"}, "ground_state": {"method": "r²SCAN+rVV10", "program": "dft", "energy_above_hull_meV_per_atom": 0, "magnetic_order": "none"}, "notes_on_the_results": {"notes": ["In r²SCAN the crystal has almost no gap, so it has no permittivity from which to take a share of exact exchange.", "The remaining notes are on the crystal's structure and ground state.", "Learned potentials relaxed some other structures of this formula and put them higher, and DFT didn't calculate them, so one may still be lower.", "In r²SCAN+rVV10, a gap as narrow as this crystal's is often half the real one, or less."]}}